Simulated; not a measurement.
{"formula": "HfTaMo", "space_group": "Amm2", "property": "optical response and colour of a metal", "method": {"name": "r²SCAN", "program": "dft", "known_error": "In our tests on 21 metals, its reflectance near 633 nm missed the measured one by 4 percentage points in the median, but by 19 to 28 in copper, TiN and AuAl₂, and in an earlier test by 38 in VN."}, "notes": ["The spectrum is that of independent particles, without local fields or spin–orbit coupling. The free electrons' damping isn't calculated, but taken as 0.1 eV. The transitions between bands are smeared by 0.1 eV, and their lifetimes, which would smooth peaks and dips, are left out.", "A reflectance is a flat surface's at normal incidence, and the colour is that of its mirror reflection in daylight. They and ε are means over polarisations. The film is free-standing and has that mean ε, and the sunlight is AM1.5G. The sphere is far smaller than the wavelength, and a value for a range is a mean over photon energy.", "The lowest plasmon is taken as the first energy at which ε₁ rises through zero with an ε₂ under 2, or under 5 if that zero is sharp. The strongest peak of energy loss can lie far higher. Over 8 eV ε₁ often grazes zero, so the plasmon can be many eV wide, and another zero could have counted. Its energy hasn't been tested against measurement."], "structure": {"cell": {"a": 8.884, "b": 5.495, "c": 9.251}, "sites": [["Hf", "4c", 0.1928, 0, 0], ["Hf", "4c", 0.317, 0, 0.3337], ["Ta", "4c", 0.2555, 0, 0.665], ["Ta", "4d", 0, 0.2449, 0.254], ["Mo", "2a", 0, 0, 0.5003], ["Mo", "2b", 0.5, 0, 0.8374], ["Mo", "4e", 0.5, 0.2413, 0.0807]], "relaxed_in": "r²SCAN", "starting_structure": "a calculated one from the Alexandria database"}, "values": {"unscreened_plasma_energy_of_free_electrons_eV": 3.7, "least_unscreened_plasma_energy_over_polarisations_eV": 1.93, "polarisation_of_plasmon_and_onset": "along c", "lowest_plasmon_eV": 21.11, "interband_onset_eV": null, "reflectance_percent": {"450 nm": 59, "550 nm": 61, "633 nm": 60, "650 nm": 60}, "permittivity_at_633_nm": {"ε1": 0.45, "ε2": 31}, "interband_ε2": {"0.5 eV": 83, "0.75 eV": 58, "1 eV": 45, "1.25 eV": 39, "1.5 eV": 37, "2 eV": 31, "3 eV": 20, "5 eV": 8.8}, "colour_CIELAB": {"L*": 82, "a*": -1, "b*": 1, "C*": 2}, "sunlight_absorbed_by_an_opaque_piece_percent": 37, "daylight_through_a_10_nm_film_percent": 14, "width_of_hyperbolic_range_eV": 0.0, "absorption_of_a_small_sphere_in_water_um2_per_um3": {"400 to 700 nm": 11, "700 to 1350 nm": 3.6}, "mean_interband_ε2_from_800_to_2500_nm": 50}, "ground_state": {"method": "r²SCAN", "program": "dft", "energy_above_hull_meV_per_atom": 46, "magnetic_order": "none"}, "notes_on_the_results": {"notes": ["The free electrons' plasma energy is 3.70 eV (1.9 along a, 4.3 along b and 4.3 along c). The plasmon is given for light polarised along c, where the crystal conducts best. That polarisation's ε₁ first rises through zero at 1.34 eV, but with an ε₂ of 37 that is too damped to count as a plasmon. The lowest zero that is sharp, or has little loss, is the plasmon at 21.11 eV.", "For light polarised along c, the ε₂ of the transitions between bands is already over 1 at 0.3 eV, the lowest energy that is looked at, so no onset is given. A clear window, in which it stays under 1 just above the plasmon, is looked for only where the plasmon lies under 5 eV.", "At 633 nm, by axis, ε is 1.6 + 35i along a, 0.34 + 28i along b and −0.58 + 31i along c. Depending on the polarisation, it reflects 61% along a, 59% along b and 61% along c, a contrast of 3 points by the unrounded values.", "The absorption of a small sphere of it in water has no strong, clear peak between 0.5 and 5 eV, but rises to 58 μm² per μm³ by 5 eV. The sphere's plasmon needs ε₁ near −3.5 and a small ε₂.", "From 0.40 eV to 1.45 eV, ε₁ is negative for one polarisation and positive for another, and that is the widest of several such stretches. But to count as hyperbolic it has to be larger in size than ε₂ in both, and no such range is 0.05 eV wide. Within that stretch it comes nearest at 0.56 eV, where ε is 21 + 71i along a, −33 + 83i along b and −51 + 100i along c.", "The remaining notes are on the crystal's structure and ground state.", "Another structure of this formula, one from Alexandria in space group Imma, lies 32 meV per atom below the crystal."]}, "run_times": {"this_property": ["r²SCAN single point with independent-particle optics (12 atoms, 288 k-points, 144-point k-mesh for the optics, 235 bands, k·p interpolation between the k-points): 6.8 min on 4 vCPUs (Intel Xeon)."]}}